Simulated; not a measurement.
{"formula": "LaZn2GaGe", "space_group": "P4/nmm", "property": "relaxed structure and formation energy", "method": {"name": "r²SCAN", "program": "dft", "known_error": "On alloys and other crystals with few anions or none in our tests, it missed measured formation enthalpies by 0.05 eV per atom and volumes by 1.5% on average. Its competing phases and elements may have used any of our builds. Put on one zero, their energies agreed within 0.13 meV per atom in nine of ten, but about one magnetic run in fifty ended in another state."}, "notes": ["A learned potential took the relaxation's first steps, and DFT finished it. No distortion of lower symmetry was looked for, except any that an order of spins or orbitals brings, so the crystal may be unstable against one.", "The hull is built from a list of measured and predicted phases of these elements, in the same method. Most of those were relaxed by a learned potential and then loosely by DFT, which in a few left the potential's cell as it was.", "The states at the Fermi level are averaged over about 0.1 eV.", "A label such as Zn1 counts that element's sites, in the structure's order.", "Our list of phases has no other structure of this formula, so none was compared."], "structure": {"origin_choice": 2, "cell": {"a": 4.31, "c": 10.492}, "sites": [["La", "2c", 0.25, 0.25, 0.2523], ["Zn", "2a", 0.75, 0.25, 0], ["Zn", "2c", 0.25, 0.25, 0.6289], ["Ga", "2b", 0.75, 0.25, 0.5], ["Ge", "2c", 0.25, 0.25, 0.8641]], "relaxed_in": "r²SCAN", "before_relaxation": {"source": "a guess, made by putting other elements into another crystal's structure, and relaxing or resizing it with learned potentials", "space_group": "P4/nmm", "origin_choice": 2, "cell": {"a": 4.302, "c": 10.454}, "sites": [["La", "2c", 0.25, 0.25, 0.2519], ["Zn", "2a", 0.75, 0.25, 0], ["Zn", "2c", 0.25, 0.25, 0.629], ["Ga", "2b", 0.75, 0.25, 0.5], ["Ge", "2c", 0.25, 0.25, 0.8645]]}}, "values": {"formation_energy_eV_per_atom": -0.581, "energy_above_hull_meV_per_atom": 0, "cohesive_energy_eV_per_atom": 3.3, "band_gap_eV": 0.0, "states_at_fermi_level_per_eV_per_atom": 0.16, "unenhanced_sommerfeld_coefficient_mJ_per_K2_per_mol_of_atoms": 0.38, "density_g_per_cm3": 7.02, "volume_Å3_per_atom": 19.49, "magnetic_order": "none", "dimensions_of_bonding": 3, "is_polar": false, "nearest_neighbours_Å": {"Zn–Ge": 2.47, "Zn–Ga": 2.54, "La–Ge": 3.28}, "neighbours": {"La": "4 Ge at 3.28 Å, 8 Zn (4 at 3.29 and 4 at 3.41 Å) and 4 Ga at 3.38 Å", "Zn1": "4 Ge at 2.58 Å, 4 Zn at 3.05 Å and 4 La at 3.41 Å", "Zn2": "1 Ge at 2.47 Å, 4 Ga at 2.54 Å and 4 La at 3.29 Å", "Ga": "4 Zn at 2.54 Å, 4 Ga at 3.05 Å and 4 La at 3.38 Å [distorted cuboctahedron]", "Ge": "5 Zn (1 at 2.47 and 4 at 2.58 Å) and 4 La at 3.28 Å"}, "lowest_mixture_of_other_formulas": [{"formula": "LaZn2Ga2", "space_group": "I4/mmm", "share_of_atoms": 0.444, "formation_energy_eV_per_atom": -0.59, "structure_is_from": "Alexandria"}, {"formula": "La2Zn6Ge3", "space_group": "P-62m", "share_of_atoms": 0.326, "formation_energy_eV_per_atom": -0.513, "structure_is_from": "the Materials Project"}, {"formula": "La2Zn3Ge6", "space_group": "Cmcm", "share_of_atoms": 0.163, "formation_energy_eV_per_atom": -0.484, "structure_is_from": "the Materials Project"}, {"formula": "LaGaGe", "space_group": "P3m1", "share_of_atoms": 0.067, "formation_energy_eV_per_atom": -0.86, "structure_is_from": "Alexandria"}], "energy_above_that_mixture_meV_per_atom": -15}, "notes_on_the_results": {"notes": ["The formation energy is relative to double hcp La, hcp Zn, α-Ga and diamond Ge.", "The relaxed crystal is itself among the listed phases, one built by analogy with a form of LaCu₂GaGe.", "No lower state came from starting with parallel spins.", "It has no gap, as the valence and conduction bands overlap, by at least 0.65 eV."]}, "run_times": {"relaxation_and_ground_state": ["The learned potential PET-MAD, first guess at the structure, which DFT may not use (10 atoms): 9 s on 4 vCPUs (Intel Xeon).", "r²SCAN single point, 5 runs (10 atoms): from 10 s (192 k-points, light settings) to 15 s (192 k-points, spin-polarised, light settings) on 4 vCPUs (AMD EPYC), summing to 64 s.", "r²SCAN relaxation (10 atoms, 196 k-points, 5 steps): 20 s on 4 vCPUs (AMD EPYC).", "r²SCAN single point with band energies, 2 runs (10 atoms, 256 k-points): 12 s (bands at 115 k-points) and 12 s (bands at 376 k-points) on 16 vCPUs (AMD EPYC).", "r²SCAN single point with band energies, 2 runs (10 atoms, 256 k-points): 19 s (bands at 44 k-points) and 21 s (bands at 60 k-points) on 4 vCPUs (AMD EPYC).", "Together these used 15 vCPU-minutes."]}}